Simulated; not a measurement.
{"material": "amorphous Al₄₈Si₄₀La₁₂ oxide", "family": "silicate, aluminate and oxynitride glasses", "design": {"Al": 48, "Mg": 0, "Sr": 0, "La": 12, "Y": 0, "Sc": 0, "Ta": 0, "Ti": 0, "nitrogen": 0}, "nominal_atomic_percent": {"Al": 17.78, "Si": 14.81, "La": 4.44, "O": 62.96}, "method": "A learned potential (a NEP fitted to r²SCAN) cooled 16 melts of about 399 atoms from 3600 K at 7 K/ps in LAMMPS. Anions were kept from pairing in the melts, and any percentage of N in the name is of the anions. The densities and neighbours are the potential's, at 300 K, over the 16 that stayed amorphous. The mean coordination counts the anions around a cation, which lie within 2.4 Å of Al, 3.2 Å of La and 2.1 Å of Si. The neighbours are counted in the same way. The rest are means over small cells, which the potential quenched faster. r²SCAN in the DFT code relaxed the atoms without spin, in a cell whose volume the potential had set, and HSE06 was run on the result. A gap lies between a cell's highest filled and lowest empty levels at Γ, so tail and defect states count. The formation energy is from the elements' crystals and O₂ and N₂ molecules, with no correction. The quench is many orders of magnitude faster than any real melt's, and the glass has no hydrogen or pores, so a deposited film may be denser or lighter. This composition may crystallise or unmix when it is really melted.", "check_against_measurements": {"summary": "This method's density was compared with 56 measurements on bulk silicate, aluminate and oxynitride glasses, of which 23 were new after the potential's last refit. It was 4% low on average and 11% low at worst, in the only glass with Ta, and a change between two glasses was off by 3.7% (root mean square). Only one glass had Ti, and every one with nitrogen also had Mg, Sr, Sc, Y or La. The number density is the same quantity over the known mean mass, so it has the same errors. No deposited film was compared, and nor was any gap, formation energy or coordination number.", "properties": {"density": {"bar": "met", "least_change_taken_as_resolved": "8%"}, "number density": {"bar": "met", "least_change_taken_as_resolved": "8%"}}}, "density_g_per_cm3": {"mean": 3.084, "standard_error": 0.009}, "atoms_per_nm3": {"mean": 73.686, "standard_error": 0.213}, "mean_coordination": {"mean": 4.509, "standard_error": 0.011}, "formation_energy_ev_per_atom": {"mean": -3.121, "standard_error": 0.006}, "r2scan_gap_ev": {"mean": 4.171, "standard_error": 0.083}, "hse06_gap_ev": {"mean": 5.577, "standard_error": 0.069}, "each_glass_density_g_per_cm3": [3.115, 3.053, 3.055, 3.137, 3.079, 3.057, 3.103, 2.974, 3.106, 3.092, 3.078, 3.108, 3.119, 3.095, 3.077, 3.094], "neighbours": {"Al": {"O": {"number": 4.25, "distance_angstrom": 1.8}}, "La": {"O": {"number": 7.229, "distance_angstrom": 2.604}}, "Si": {"O": {"number": 4.003, "distance_angstrom": 1.631}}}, "small_cells": {"asked": 6, "relaxed": 6, "with_hse06": 6, "whose_relaxation_ended_early": 0, "with_crystalline_order": 0}, "run_times": ["a learned potential's quench at 7 K/ps in LAMMPS, 4 melts to a run, 4 runs (397 to 402 atoms): 2,901 to 3,005 s each on 4 vCPUs (Intel Xeon).", "a learned potential's quench of 6 small cells in LAMMPS (81 atoms): 222 s on 4 vCPUs (AMD EPYC).", "r²SCAN relaxation, 6 runs (81 atoms): 28 to 58 s each on 16 vCPUs (Intel Xeon).", "r²SCAN single point, 6 runs (81 atoms): 9 to 14 s each on 16 vCPUs (Intel Xeon).", "HSE06 single point, 6 runs (81 atoms): 19 to 37 s each on 16 vCPUs (Intel Xeon)."]}